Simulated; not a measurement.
{"formula": "Mg2NiSbO6", "space_group": "P2_1/m", "property": "Mössbauer parameters", "of": {"nucleus": "121Sb"}, "method": {"name": "r²SCAN", "program": "dft", "known_error": "In our tests its isomer shifts missed 16 measured ones by 0.5 mm/s on average, and its quadrupole couplings missed 83 measured ones of various elements, three of them Sb's, by 10% in the median."}, "notes": ["The parameters are for atoms at rest. Velocities are for the γ ray of 37.13 keV. They are calculated without the U, on the structure and in the magnetic order that r²SCAN+U gave. The coupling is eQVzz, for the ground level's tabulated quadrupole moment Q of −543 mb (Stone, IAEA, INDC(NDS)-0833, 2021).", "The hyperfine field rests on the calculated magnetic order, leaves out its orbital and dipolar parts, and isn't given as a value. At Sb in Pd₂MnSb it was 15% too large (Phys. Rev. C 13, OSTI 7362589).", "The isomer shift is against InSb, from the density at the nucleus by a straight line that is fitted to the measured shifts of 16 sites. In our tests that line put InSb itself at +0.47 mm/s, and not at zero. How well it ranks similar crystals hasn't been tested.", "Spin–orbit coupling is left out, which can move the gradients at and beside Sb. In our tests it moved some heavy elements' by next to nothing, and Bi's in Bi₂Se₃ by over half.", "The gradients are those of the magnetic state, whose order, uneven filling of the orbitals or slight distortion can give a site a gradient or an asymmetry that the structure's symmetry forbids.", "The remaining notes are on the crystal's structure and ground state.", "In our tests on oxides, the gap in r²SCAN with a U missed measured ones by 0.5 eV on average, and was about as often too wide as too narrow.", "r²SCAN+U can choose the wrong magnetic order, or give one to a crystal that really has none."], "caution": "The crystal's structure or ground state is in some doubt; see the notes after the results.", "structure": {"cell": {"a": 5.181, "b": 7.408, "c": 5.278, "beta": 94.21}, "sites": [["Mg", "2e", 0.025, 0.25, 0.5732], ["Mg", "2e", 0.5248, 0.25, 0.0314], ["Ni", "2a", 0, 0, 0], ["Sb", "2d", 0.5, 0, 0.5], ["O", "2e", 0.6329, 0.25, 0.4228], ["O", "2e", 0.8868, 0.25, 0.9276], ["O", "4f", 0.1678, 0.0626, 0.3176], ["O", "4f", 0.3342, 0.0696, 0.804]], "relaxed_in": "r²SCAN+U (U = 2.4 eV on Ni)", "starting_structure": "a calculated one from the Alexandria database"}, "values": {"sites": {"Sb": {"isomer_shift_mm_per_s": 7.99, "quadrupole_coupling_mm_per_s": -6.15, "Vzz_1e21_V_per_m2": 14.0, "asymmetry": 0.41, "Vzz_axis": "towards a neighbouring O", "contact_hyperfine_field_T": null}}}, "ground_state": {"method": "r²SCAN+U", "program": "dft", "energy_above_hull_meV_per_atom": 128, "magnetic_order": "ferromagnetic", "kind_of_order_is_decided_in_this_method": false}, "notes_on_the_results": {"notes": ["At Sb the calculation gives a contact hyperfine field of +14.0 T, counted as positive along the crystal's net spin moment.", "By Löwdin's projections, Sb's valence shell holds 0.99 s and 1.85 p electrons, of which the p orbital along the axis of Vzz holds 0.62 electrons, and the two across it 0.62 each on average. These counts move charge from anions to cations, so they compare only between sites with like neighbours, and to about 0.03 electron. In our tests an imbalance of under 0.2 electron followed the gradient poorly. In a few test crystals an s electron was worth about −19 mm/s of shift, and a p electron +1.", "The remaining notes are on the crystal's structure and ground state.", "The magnetic order is undecided, since the lowest states are too close to rank with confidence.", "The gap depends on the order: in r²SCAN+U and on the same k-points, another state, with opposed spins and no net moment, has a gap that is 0.07 eV wider.", "The electrons with a U may settle in several states, and this is the lowest that a search found in this cell."]}, "run_times": {"this_property": ["r²SCAN single point (20 atoms, 48 k-points, spin-polarised): 36 s on 4 vCPUs (AMD EPYC).", "r²SCAN single point, 2 runs (20 atoms, 192 k-points, spin-polarised): 36 to 42 s each on 16 vCPUs (AMD EPYC).", "r²SCAN single point with electric field gradients (20 atoms, 192 k-points, spin-polarised): 31 s on 16 vCPUs (AMD EPYC).", "Together these used 31 vCPU-minutes."]}}